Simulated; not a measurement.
{"formula": "RaEu2F8", "space_group": "C2/m", "property": "electric field gradients and quadrupole couplings", "method": {"name": "r²SCAN", "program": "dft", "known_error": "In our tests on 74 crystals, none a known magnet or with a U, 83 quadrupole couplings lay typically 10% from the measured ones, but small ones can be far off, and in four salts with nearly degenerate d orbitals Fe's Mössbauer splittings were mostly 1.6 to 3 times too large."}, "notes": ["The gradients are for atoms at rest. Vzz is the tensor's principal value of largest size. A site's number counts its element's sites in the structure's order.", "Spin–orbit coupling is left out, which can move the gradients at and beside Eu. In our tests it moved some heavy elements' by next to nothing, and Bi's in Bi₂Se₃ by over half.", "We haven't compared a gradient at Ra with measurement, so the known error doesn't cover it.", "The gradients are those of the magnetic state, whose order, uneven filling of the orbitals or slight distortion can give a site a gradient or an asymmetry that the structure's symmetry forbids. Where it makes a site's atoms differ, the largest is given.", "The remaining notes are on the crystal's structure and ground state.", "Nearly all the compounds of Ra from which the hull is built are copies of like elements' compounds, so a missing competing phase is likelier than usual.", "r²SCAN puts Eu's filled 4f levels too high, which narrows the gap of a compound of divalent Eu or closes it, and its volume can be 5% too small. It also binds trivalent Eu too weakly, by about 0.6 eV for each Eu atom beyond its usual error, in our test against measurement.", "Beside the open 4f shell of trivalent Ce, Eu or Yb, the gap in r²SCAN usually opens at the 4f levels, and was 4 to 8 times too narrow in our tests on five oxides.", "r²SCAN can choose the wrong magnetic order, or give one to a crystal that really has none."], "caution": "Some of these results are doubtful; see the notes after them.", "structure": {"cell": {"a": 7.136, "b": 10.8, "c": 4.38, "beta": 99.27}, "sites": [["Ra", "2a", 0, 0, 0], ["Eu", "4h", 0, 0.3247, 0.5], ["F", "4g", 0, 0.261, 0], ["F", "4i", 0.3901, 0, 0.2265], ["F", "8j", 0.1864, 0.141, 0.5636]], "relaxed_in": "r²SCAN", "starting_structure": "a guess, made by putting other elements into another crystal's structure, with its cell estimated from like compounds, by learned potentials and a fit to DFT's volumes"}, "values": {"sites": {"Ra": {"Vzz_1e21_V_per_m2": 7.3, "asymmetry": 0.03}, "Eu": {"Vzz_1e21_V_per_m2": null}, "F1": {"Vzz_1e21_V_per_m2": 3.23, "asymmetry": 0.48, "Vzz_axis": "along c"}, "F2": {"Vzz_1e21_V_per_m2": -3.8, "asymmetry": 0.54, "Vzz_axis": "at 81° to its shortest bond (to Eu)"}, "F3": {"Vzz_1e21_V_per_m2": -1.7, "asymmetry": 1.0}}}, "ground_state": {"method": "r²SCAN", "program": "dft", "energy_above_hull_meV_per_atom": 0, "magnetic_order": "antiferromagnetic", "kind_of_order_is_decided_in_this_method": false}, "notes_on_the_results": {"notes": ["In 10²¹ V/m², Vzz comes out as +7.81 (asymmetry 0.02) at Eu. That isn't given as a value, since the f shell isn't half full, and this calculation can't be relied on for which of its orbitals are filled.", "By Löwdin's projections, F1's p orbital along the axis of Vzz holds 1.83 electrons, and the two across it 1.88 each on average; F2's p orbital along the axis of Vzz holds 1.89 electrons, and the two across it 1.85 each on average; F3's p orbital along the axis of Vzz holds 1.88 electrons, and the two across it 1.86 each on average. These counts move charge from anions to cations, so they compare only between sites with like neighbours, and to about 0.03 electron. In our tests an imbalance of under 0.2 electron followed the gradient poorly.", "Where the asymmetry is near 1, Vzz's sign and axis say little.", "The remaining notes are on the crystal's structure and ground state.", "Its Eu has a moment of about 6 μB, which marks it as trivalent, or nearly so. The real trivalent ion has no moment in its ground state, since its orbital moment, which is left out here, cancels its spin. r²SCAN also puts its one empty majority-spin 4f level at or just above the Fermi level, which closes any real gap or makes it far too narrow.", "The magnetic order is undecided, since the lowest states are too close to rank with confidence.", "The gap depends on the order: in r²SCAN and on the same k-points, another state, with a net moment of 12.0 μB per formula unit, has a gap that is 0.07 eV narrower."]}, "run_times": {"this_property": ["r²SCAN single point with electric field gradients (11 atoms, 288 k-points, spin-polarised): 1.8 min on 16 vCPUs (Intel Xeon).", "r²SCAN single point (11 atoms, 288 k-points, spin-polarised): 71 s on 16 vCPUs (AMD EPYC).", "Together these used 48 vCPU-minutes."]}}